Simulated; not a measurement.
{"formula": "Ba2BiSbO6", "space_group": "R-3", "property": "point defect", "of": {"defect": "N on O's site"}, "method": {"name": "HSE06 supercell at one k-point, with the atoms held where r²SCAN left them after a search in PBEsol, and corrected for its size", "program": "VASP 6.6.1, with our DFT code for the band gap and the permittivities, and pydefect 0.10.1 for the correction"}, "notes": ["Charges from +3 to −1 were calculated, in a supercell of 60 atoms whose images lie 10.4 Å apart. There, at one mean-value k-point, away from Γ, VASP relaxed 16 defect structures with PBEsol, and then, with r²SCAN, the best at each charge that the defect held. A relaxation stops, often at its first step in the second functional, once it is predicted to gain under 4 meV more in the first or 8 meV in the second, and that gain is counted. One that runs out of steps may have up to 50 meV left. The size correction (after Kumagai and Oba) uses a static permittivity of 29 to 35 by axis.", "Only the nearest neighbours are listed, so longer bonds may be left out.", "In such a compound of Bi, HSE06's gap may be too wide as well as too narrow, and the levels' depths err with it.", "The remaining notes are on the crystal's structure and ground state.", "With spin–orbit coupling a gap in r²SCAN is usually too narrow, so it needn't be nearer the real one than the gap without."], "caution": "Some of these results are doubtful; see the notes after them.", "structure": {"cell": {"a": 6.08, "c": 14.73}, "sites": [["Ba", "6c", 0, 0, 0.251], ["Bi", "3a", 0, 0, 0], ["Sb", "3b", 0, 0, 0.5], ["O", "18f", 0.027, 0.4679, 0.2448]], "relaxed_in": "r²SCAN", "starting_structure": "a measured one from the Crystallography Open Database"}, "values": {"host_band_gap_eV": 2.87, "stable_charges": null, "transition_levels": [{"charges": "+3/+2", "above_valence_band_eV": 0.03, "below_conduction_band_eV": 2.84}, {"charges": "+2/0", "above_valence_band_eV": null, "below_conduction_band_eV": null}, {"charges": "0/-1", "above_valence_band_eV": 0.58, "below_conduction_band_eV": 2.29}]}, "ground_state": {"method": "r²SCAN", "program": "our DFT code", "energy_above_hull_meV_per_atom": 0, "magnetic_order": "none"}, "notes_on_the_results": {"notes": ["VASP then ran HSE06 on six of the defect's structures and on the perfect cell, with the atoms held. Those are the states that were stable in r²SCAN or might become so, and the hybrid hasn't tested any other charge. The valence-band top is the perfect cell's highest level, moved by r²SCAN's step from its k-point to the true top, and the gap of 2.9 eV is HSE06's by our DFT code. These values leave out spin–orbit coupling, which narrows the ground state's gap by 0.27 eV.", "The study in r²SCAN has these doubts. The energy at a charge of +3 turns on whether one of its orbitals shifts with a band edge from r²SCAN to HSE06, so neither that nor its levels are settled. The closed shell at a charge of +1 came out unstable beside a stable open one, from whose structure it wasn't started. So a lower form or spin of it may have been missed, and its energy and levels aren't settled. Whether a charge more positive than +1 is stable isn't known, since that turns on an energy that this method can't give. The hybrid ran only on its structures, so a level beside a charge of +1 isn't settled here either.", "As the Fermi level rises through the gap, the defect's charge seems to go from +3 to +2, then 0, then −1. (+3/+2) lies 0.03 eV above the valence-band top and 2.84 eV below the conduction-band bottom. (+2/0) isn't settled, and came out 0.44 eV above the valence-band top and 2.42 eV below the conduction-band bottom. It takes more than one electron at once (negative U), and there the charge +1 lies 0.16 eV higher. (0/−1) lies 0.58 eV above the valence-band top and 2.29 eV below the conduction-band bottom.", "Counting from the valence-band top, the study from r²SCAN's energies, in the same gap, has (+3/0) at 0.28 eV; (0/−1) at 0.77 eV. Not all of that study's levels are settled.", "At a charge of −1, it has 1 Sb at 2.00 Å, 1 Bi at 2.16 Å and 1 Ba at 2.81 Å, where O had 1 Sb at 2.00 Å, 1 Bi at 2.32 Å and 1 Ba at 2.77 Å. At a charge of 0, with one unpaired electron and 46% of the atoms' spin on one N, it has 1 Sb at 2.05 Å, 1 Bi at 2.22 Å and 2 Ba at 2.73 to 2.94 Å, where O had 1 Sb at 2.00 Å, 1 Bi at 2.32 Å and 2 Ba at 2.77 to 3.07 Å. At a charge of +2, with one unpaired electron and 64% of the atoms' spin on one N, it has 1 O at 1.43 Å and 1 Sb at 2.09 Å, where O had 1 Sb at 2.00 Å, 1 Bi at 2.32 Å and 1 Ba at 2.77 Å (of which 1 Ba is now 3.11 Å away and 1 Bi is now 2.59 Å away), and lies 0.6 Å off the site, and one O atom has moved 1.0 Å towards the defect's site. At a charge of +3, it has 1 O at 1.44 Å, 1 Sb at 2.20 Å, 1 Bi at 2.31 Å and 1 Ba at 2.91 Å, where O had 1 Sb at 2.00 Å, 1 Bi at 2.32 Å and 1 Ba at 2.77 Å, and lies 0.4 Å off the site, and one O atom has moved 1.3 Å towards the defect's site.", "That near the valence-band top, and at so high a charge, (+3/+2) may not lie in the gap at all, given the error of the correction for the cell's size.", "The remaining notes are on the crystal's structure and ground state.", "Without spin–orbit coupling, a wide gap in r²SCAN of an oxide of Bi is typically within about 10% of the measured edge of absorption."], "on_the_method": {"known_error": "Only two deep acceptors' levels were checked, which were 0.06 and 0.13 eV deeper than measured."}}, "run_times": {"this_property": ["Our DFT code, r²SCAN single point (10 atoms, 4×4×4 k-mesh): 6 s on 4 vCPUs (AMD EPYC).", "Our DFT code, HSE06 single point with band energies (10 atoms, 4×4×4 k-mesh, bands at 2 k-points): 34 s on 16 vCPUs (AMD EPYC).", "Our DFT code, r²SCAN single point with band energies (10 atoms, 5×5×5 k-mesh, bands at 4 k-points): 9 s on 4 vCPUs (AMD EPYC).", "Our DFT code, r²SCAN DFPT Γ-point phonons, permittivity and Born charges with their ground state (10 atoms, 4×4×4 k-mesh, further k-points of its own for the field's response): 26 s on 16 vCPUs (AMD EPYC).", "pydefect, finite-size charge corrections, 24 runs: 2 to 3 s each on 4 vCPUs, summing to 53 s.", "Its runs, timed or not, include those on the perfect crystal, and the semilocal search for the defect's structures."]}}